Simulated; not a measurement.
{"formula": "Sr2YCu4O8", "space_group": "Cmmm", "property": "Bader charges", "method": {"name": "r²SCAN, with Bader's analysis of the density", "program": "our DFT code", "known_error": "In our tests on over 100 crystals, our DFT code's and VASP's mean charges of an element differed by 0.01 e in the median, and by about 0.3 e at most, in perchlorates, where our DFT code's match a calculation with all the electrons."}, "notes": ["Sites are numbered by element in the order of the structure's list, and are given only where an element's atoms differ by 0.05 e or more.", "A Bader charge is not an oxidation state: in a salt it's usually smaller, and in an alloy it also counts how the atoms share the space.", "Our own script averages the atoms' charges, and gives any maximum of the density on a bond between two like atoms of a non-metal or metalloid to those atoms.", "Electrons between the atoms, as in an electride, count as an atom's unless the density has a maximum there.", "The remaining notes are on the crystal's structure and ground state.", "Without a U, r²SCAN can turn an insulating oxide or halide with moments into a metal.", "r²SCAN can give a metal moments that are too large, or that the real one lacks, and can choose the wrong order."], "values": {"mean_charges_e": {"Sr": 1.63, "Y": 2.23, "Cu": 1.11, "O": -1.24}, "charges_of_unlike_sites_e": {"Cu1": 1.08, "Cu2": 1.14, "O1": -1.29, "O2": -1.29, "O3": -1.12, "O4": -1.27}, "mean_basin_volumes_Å3": {"Sr": 16.6, "Y": 11.7, "Cu": 10.8, "O": 12.7}}, "structure": {"cell": {"a": 3.838, "b": 26.408, "c": 3.743}, "sites": [["Sr", "4i", 0, 0.1351, 0], ["Y", "2a", 0, 0, 0], ["Cu", "4j", 0, 0.2871, 0.5], ["Cu", "4j", 0, 0.4368, 0.5], ["O", "4i", 0, 0.4459, 0], ["O", "4j", 0, 0.0553, 0.5], ["O", "4j", 0, 0.2158, 0.5], ["O", "4j", 0, 0.3558, 0.5]], "relaxed_in": "r²SCAN", "starting_structure": "a calculated one, made by putting other elements into a structure from the Materials Project or the Crystallography Open Database and relaxing it with the learned potential PET-OMat"}, "ground_state": {"method": "r²SCAN", "program": "our DFT code", "energy_above_hull_meV_per_atom": 19, "magnetic_order": "antiferromagnetic"}, "run_times": {"this_property": ["Our DFT code, r²SCAN single point with Bader charges (30 atoms, 242 k-points, spin-polarised): 77 s on 16 vCPUs (AMD EPYC)."]}}